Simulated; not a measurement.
{"series": "on TiN(111), with a full layer of NH in the places of the next N: ZrL₄ binds at N–H and loses L as HL", "what_changes": "the ligand L", "about": "These values are gathered from the members' own records, and the series may have further members that aren't given here. A pair of members is compared in the methods that have both. The methods disagree on it if two put it in opposite orders, each by more than any stated margin, and it's otherwise too close to tell if one is within that margin. Signs are counted likewise. A percentage is null where the mean size is within the margin. Agreement between methods doesn't show that they're right.", "quantities": [{"quantity": "the barrier from the lowest earlier minimum on the surface to the saddle, in eV", "methods_and_checks": ["Plane-wave PAW DFT on slabs in the DFT code, with no zero-point terms. A learned potential proposed the structures, r²SCAN+rVV10 converged them, and any other method is a single point on those. This sort of step missed our check against measurements. Against 4 measured apparent activation energies, of silanes with silica's OH and of water with Al–CH₃, with zero-point terms added, r²SCAN+rVV10 was off by 0.27 eV on average (31% of their mean size), and too low in 2. On the same structures the error was 0.26 eV (30%) in HSE06-D3(BJ), 0.28 eV (33%) in rev-vdW-DF2, 0.48 eV (56%) in RPBE. Of 5 differences over 0.3 eV between those cases, r²SCAN+rVV10 had the right sign in 3, and was off by 0.45 eV (55%) on average. One reference was measured in supercritical CO₂, and one is our slope through two measured rates. No barrier of a metal precursor, or on a nitride, was checked. As a rough test of energies, one molecule's ligand exchanges in r²SCAN+rVV10 released this share of a whole cycle's measured heat, which includes the film's condensation: 72% for Al₂O₃. RPBE has no dispersion term, so can put a state that dispersion binds, as it does a large adsorbed molecule, far too high. The methods' agreement is therefore also counted without it."], "members": [{"member": "Cl", "r²SCAN+rVV10": 0.52, "rev-vdW-DF2": 0.46, "RPBE": 0.47}, {"member": "NMe₂", "note": "Its own record lists a doubt.", "r²SCAN+rVV10": 0.45, "rev-vdW-DF2": 0.57, "RPBE": 1.94}], "agreement": {"margin": 0.03, "all methods but RPBE": {"on_each_member's_sign": {"agree": 2, "disagree": 0}, "on_each_pair's_order": {"agree": 0, "disagree": 1}}, "all methods": {"on_each_member's_sign": {"agree": 2, "disagree": 0}, "on_each_pair's_order": {"agree": 0, "disagree": 1}}, "rev-vdW-DF2 against r²SCAN+rVV10": {"on_each_member's_sign": {"agree": 2, "disagree": 0}, "on_each_pair's_order": {"agree": 0, "disagree": 1}, "mean_difference": 0.03, "mean_absolute_difference_as_percent_of_the_mean_size": 18.6, "mean_absolute_difference_in_changes_between_members_as_percent_of_their_mean_size": 257.1}, "RPBE against r²SCAN+rVV10": {"on_each_member's_sign": {"agree": 2, "disagree": 0}, "on_each_pair's_order": {"agree": 0, "disagree": 1}, "mean_difference": 0.72, "mean_absolute_difference_as_percent_of_the_mean_size": 158.8, "mean_absolute_difference_in_changes_between_members_as_percent_of_their_mean_size": 2200.0}}}, {"quantity": "the largest rise on the whole way from the reactants to the products, any desorption included, in eV", "methods_and_checks": ["Plane-wave PAW DFT on slabs in the DFT code, with no zero-point terms. A learned potential proposed the structures, r²SCAN+rVV10 converged them, and any other method is a single point on those. This sort of step missed our check against measurements. Against 4 measured apparent activation energies, of silanes with silica's OH and of water with Al–CH₃, with zero-point terms added, r²SCAN+rVV10 was off by 0.27 eV on average (31% of their mean size), and too low in 2. On the same structures the error was 0.26 eV (30%) in HSE06-D3(BJ), 0.28 eV (33%) in rev-vdW-DF2, 0.48 eV (56%) in RPBE. Of 5 differences over 0.3 eV between those cases, r²SCAN+rVV10 had the right sign in 3, and was off by 0.45 eV (55%) on average. One reference was measured in supercritical CO₂, and one is our slope through two measured rates. No barrier of a metal precursor, or on a nitride, was checked. As a rough test of energies, one molecule's ligand exchanges in r²SCAN+rVV10 released this share of a whole cycle's measured heat, which includes the film's condensation: 72% for Al₂O₃. RPBE has no dispersion term, so can put a state that dispersion binds, as it does a large adsorbed molecule, far too high. The methods' agreement is therefore also counted without it."], "members": [{"member": "Cl", "r²SCAN+rVV10": 0.52, "rev-vdW-DF2": 0.46, "RPBE": 0.79}, {"member": "NMe₂", "note": "Its own record lists a doubt.", "r²SCAN+rVV10": 0.45, "rev-vdW-DF2": 0.57, "RPBE": 2.74}], "agreement": {"margin": 0.03, "all methods but RPBE": {"on_each_member's_sign": {"agree": 2, "disagree": 0}, "on_each_pair's_order": {"agree": 0, "disagree": 1}}, "all methods": {"on_each_member's_sign": {"agree": 2, "disagree": 0}, "on_each_pair's_order": {"agree": 0, "disagree": 1}}, "rev-vdW-DF2 against r²SCAN+rVV10": {"on_each_member's_sign": {"agree": 2, "disagree": 0}, "on_each_pair's_order": {"agree": 0, "disagree": 1}, "mean_difference": 0.03, "mean_absolute_difference_as_percent_of_the_mean_size": 18.6, "mean_absolute_difference_in_changes_between_members_as_percent_of_their_mean_size": 257.1}, "RPBE against r²SCAN+rVV10": {"on_each_member's_sign": {"agree": 2, "disagree": 0}, "on_each_pair's_order": {"agree": 0, "disagree": 1}, "mean_difference": 1.28, "mean_absolute_difference_as_percent_of_the_mean_size": 263.9, "mean_absolute_difference_in_changes_between_members_as_percent_of_their_mean_size": 2885.7}}}, {"quantity": "the saddle's energy from the gas, in eV", "methods_and_checks": ["Plane-wave PAW DFT on slabs in the DFT code, with no zero-point terms. A learned potential proposed the structures, r²SCAN+rVV10 converged them, and any other method is a single point on those. This sort of step missed our check against measurements. Against 4 measured apparent activation energies, of silanes with silica's OH and of water with Al–CH₃, with zero-point terms added, r²SCAN+rVV10 was off by 0.27 eV on average (31% of their mean size), and too low in 2. On the same structures the error was 0.26 eV (30%) in HSE06-D3(BJ), 0.28 eV (33%) in rev-vdW-DF2, 0.48 eV (56%) in RPBE. Of 5 differences over 0.3 eV between those cases, r²SCAN+rVV10 had the right sign in 3, and was off by 0.45 eV (55%) on average. One reference was measured in supercritical CO₂, and one is our slope through two measured rates. No barrier of a metal precursor, or on a nitride, was checked. As a rough test of energies, one molecule's ligand exchanges in r²SCAN+rVV10 released this share of a whole cycle's measured heat, which includes the film's condensation: 72% for Al₂O₃. RPBE has no dispersion term, so can put a state that dispersion binds, as it does a large adsorbed molecule, far too high. The methods' agreement is therefore also counted without it."], "members": [{"member": "Cl", "r²SCAN+rVV10": -1.13, "rev-vdW-DF2": -0.96, "RPBE": 0.79}, {"member": "NMe₂", "note": "Its own record lists a doubt.", "r²SCAN+rVV10": -0.53, "rev-vdW-DF2": -0.26, "RPBE": 2.74}], "agreement": {"margin": 0.03, "all methods but RPBE": {"on_each_member's_sign": {"agree": 2, "disagree": 0}, "on_each_pair's_order": {"agree": 1, "disagree": 0}}, "all methods": {"on_each_member's_sign": {"agree": 0, "disagree": 2}, "on_each_pair's_order": {"agree": 1, "disagree": 0}}, "rev-vdW-DF2 against r²SCAN+rVV10": {"on_each_member's_sign": {"agree": 2, "disagree": 0}, "on_each_pair's_order": {"agree": 1, "disagree": 0}, "mean_difference": 0.22, "mean_absolute_difference_as_percent_of_the_mean_size": 26.5, "mean_absolute_difference_in_changes_between_members_as_percent_of_their_mean_size": 16.7}, "RPBE against r²SCAN+rVV10": {"on_each_member's_sign": {"agree": 0, "disagree": 2}, "on_each_pair's_order": {"agree": 1, "disagree": 0}, "mean_difference": 2.6, "mean_absolute_difference_as_percent_of_the_mean_size": 312.7, "mean_absolute_difference_in_changes_between_members_as_percent_of_their_mean_size": 225.0}}}, {"quantity": "the adsorption energy, in eV", "methods_and_checks": ["Plane-wave PAW DFT on slabs in the DFT code, with no zero-point terms. A learned potential proposed the structures, r²SCAN+rVV10 converged them, and any other method is a single point on those. This sort of step missed our check against measurements. Against 4 measured apparent activation energies, of silanes with silica's OH and of water with Al–CH₃, with zero-point terms added, r²SCAN+rVV10 was off by 0.27 eV on average (31% of their mean size), and too low in 2. On the same structures the error was 0.26 eV (30%) in HSE06-D3(BJ), 0.28 eV (33%) in rev-vdW-DF2, 0.48 eV (56%) in RPBE. Of 5 differences over 0.3 eV between those cases, r²SCAN+rVV10 had the right sign in 3, and was off by 0.45 eV (55%) on average. One reference was measured in supercritical CO₂, and one is our slope through two measured rates. No barrier of a metal precursor, or on a nitride, was checked. As a rough test of energies, one molecule's ligand exchanges in r²SCAN+rVV10 released this share of a whole cycle's measured heat, which includes the film's condensation: 72% for Al₂O₃. RPBE has no dispersion term, so can put a state that dispersion binds, as it does a large adsorbed molecule, far too high. The methods' agreement is therefore also counted without it."], "members": [{"member": "Cl", "r²SCAN+rVV10": -1.65, "rev-vdW-DF2": -1.43, "RPBE": 0.32}, {"member": "NMe₂", "note": "Its own record lists a doubt.", "r²SCAN+rVV10": -0.98, "rev-vdW-DF2": -0.83, "RPBE": 0.8}], "agreement": {"margin": 0.03, "all methods but RPBE": {"on_each_member's_sign": {"agree": 2, "disagree": 0}, "on_each_pair's_order": {"agree": 1, "disagree": 0}}, "all methods": {"on_each_member's_sign": {"agree": 0, "disagree": 2}, "on_each_pair's_order": {"agree": 1, "disagree": 0}}, "rev-vdW-DF2 against r²SCAN+rVV10": {"on_each_member's_sign": {"agree": 2, "disagree": 0}, "on_each_pair's_order": {"agree": 1, "disagree": 0}, "mean_difference": 0.185, "mean_absolute_difference_as_percent_of_the_mean_size": 14.1, "mean_absolute_difference_in_changes_between_members_as_percent_of_their_mean_size": 10.4}, "RPBE against r²SCAN+rVV10": {"on_each_member's_sign": {"agree": 0, "disagree": 2}, "on_each_pair's_order": {"agree": 1, "disagree": 0}, "mean_difference": 1.88, "mean_absolute_difference_as_percent_of_the_mean_size": 142.6, "mean_absolute_difference_in_changes_between_members_as_percent_of_their_mean_size": 28.4}}}, {"quantity": "the reaction energy, in eV", "methods_and_checks": ["Plane-wave PAW DFT on slabs in the DFT code, with no zero-point terms. A learned potential proposed the structures, r²SCAN+rVV10 converged them, and any other method is a single point on those. This sort of step missed our check against measurements. Against 4 measured apparent activation energies, of silanes with silica's OH and of water with Al–CH₃, with zero-point terms added, r²SCAN+rVV10 was off by 0.27 eV on average (31% of their mean size), and too low in 2. On the same structures the error was 0.26 eV (30%) in HSE06-D3(BJ), 0.28 eV (33%) in rev-vdW-DF2, 0.48 eV (56%) in RPBE. Of 5 differences over 0.3 eV between those cases, r²SCAN+rVV10 had the right sign in 3, and was off by 0.45 eV (55%) on average. One reference was measured in supercritical CO₂, and one is our slope through two measured rates. No barrier of a metal precursor, or on a nitride, was checked. As a rough test of energies, one molecule's ligand exchanges in r²SCAN+rVV10 released this share of a whole cycle's measured heat, which includes the film's condensation: 72% for Al₂O₃. RPBE has no dispersion term, so can put a state that dispersion binds, as it does a large adsorbed molecule, far too high. The methods' agreement is therefore also counted without it."], "members": [{"member": "Cl", "r²SCAN+rVV10": -1.15, "rev-vdW-DF2": -1.02, "RPBE": 0.09}, {"member": "NMe₂", "note": "Its own record lists a doubt.", "r²SCAN+rVV10": -1.51, "rev-vdW-DF2": -1.27, "RPBE": 0.58}], "agreement": {"margin": 0.03, "all methods but RPBE": {"on_each_member's_sign": {"agree": 2, "disagree": 0}, "on_each_pair's_order": {"agree": 1, "disagree": 0}}, "all methods": {"on_each_member's_sign": {"agree": 0, "disagree": 2}, "on_each_pair's_order": {"agree": 0, "disagree": 1}}, "rev-vdW-DF2 against r²SCAN+rVV10": {"on_each_member's_sign": {"agree": 2, "disagree": 0}, "on_each_pair's_order": {"agree": 1, "disagree": 0}, "mean_difference": 0.185, "mean_absolute_difference_as_percent_of_the_mean_size": 13.9, "mean_absolute_difference_in_changes_between_members_as_percent_of_their_mean_size": 30.6}, "RPBE against r²SCAN+rVV10": {"on_each_member's_sign": {"agree": 0, "disagree": 2}, "on_each_pair's_order": {"agree": 0, "disagree": 1}, "mean_difference": 1.67, "mean_absolute_difference_as_percent_of_the_mean_size": 125.2, "mean_absolute_difference_in_changes_between_members_as_percent_of_their_mean_size": 236.1}}}]}